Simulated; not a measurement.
{"formula": "TlBi(SO4)2", "space_group": "R-3", "property": "refractive index and optical absorption", "method": {"name": "r²SCAN with spin–orbit coupling, by independent particles, with the shift that would give HSE06's gap without the coupling, and without excitons, local fields or phonons", "program": "dft", "known_error": "In our tests it missed 15 measured gaps of compounds of Tl, Pb or Bi by 0.4 eV on average, mostly too low, and eight refractive indices were 4% too high."}, "notes": ["Each transition is smeared by 0.1 eV, which limits how well an onset is placed.", "The remaining notes are on the crystal's structure and ground state.", "With spin–orbit coupling a gap in r²SCAN is usually too narrow, so it needn't be nearer the real one than the gap without."], "structure": {"cell": {"a": 5.114, "c": 24.603}, "sites": [["Tl", "3a", 0, 0, 0], ["Bi", "3b", 0, 0, 0.5], ["S", "6c", 0, 0, 0.2451], ["O", "6c", 0, 0, 0.304], ["O", "18f", -0.0066, 0.2705, 0.2237]], "relaxed_in": "r²SCAN", "starting_structure": "a calculated one from the Alexandria database"}, "values": {"refractive_index_at_long_wavelengths": 1.85, "electronic_permittivity": 3.43, "refractive_index_at_589_nm": 1.89, "refractive_index_at_589_nm_by_polarisation": {"across c": 1.89, "along c": 1.91}, "birefringence_at_long_wavelengths": 0.016, "birefringence_at_589_nm": 0.017, "abbe_number": 27, "onset_of_direct_absorption_at_1_per_μm_eV": 4.39, "onset_above_band_gap_eV": 0.0, "onset_of_direct_absorption_at_10_per_μm_eV": 4.52, "direct_absorption_at_589_nm_per_μm": 0, "efficiency_of_an_ideal_solar_cell_0.5_μm_thick_by_direct_absorption_percent": 0.0}, "ground_state": {"method": "r²SCAN", "program": "dft", "energy_above_hull_meV_per_atom": 20, "magnetic_order": "none"}, "notes_on_the_results": {"notes": ["Every transition is moved up by 0.79 eV, which without the coupling would make the least direct gap 5.57 eV, as in HSE06. The coupling narrows r²SCAN's least direct gap by 1.18 eV, to 3.60 eV, which the shift makes 4.39 eV. It narrows r²SCAN's band gap by 1.16 eV, and the same change turns the 5.54 eV in HSE06 into 4.39 eV.", "Up to 11 eV, the mean ε₂, smoothed by 0.1 eV, has peaks of 2.9 at 4.7 eV, 5.0 at 7.2 eV and 4.0 at 8.8 eV.", "Without the coupling, by the same functional and shift, absorption would reach 1 per μm at 5.57 eV, which is 0.03 eV above its band gap of 5.54 eV; the index at 589 nm would be 1.85; the Abbe number would be 35.9; a film's efficiency would be 0.0%.", "The remaining notes are on the crystal's structure and ground state.", "The crystal lies 20 meV per atom above another structure of this formula, in space group C2/c.", "Without spin–orbit coupling, a wide gap in r²SCAN of an oxide of Bi is typically within about 10% of the measured edge of absorption."]}, "run_times": {"this_property": ["r²SCAN single point, 2 runs (12 atoms): 5 s (49 k-points) and 8 s (242 k-points) on 4 vCPUs (Intel Xeon).", "HSE06 single point (12 atoms, 32 k-points): 10 s on 16 vCPUs (Intel Xeon).", "r²SCAN+SOC single point with band energies (12 atoms, 49 k-points, with a search for the band edges over many further k-points): 9 s on 16 vCPUs (Intel Xeon).", "r²SCAN+SOC single point with independent-particle optics (12 atoms, 196 k-points, 5,292-point k-mesh for the optics, 166 bands): 12 min on 16 vCPUs (Intel Xeon).", "r²SCAN single point with independent-particle optics (12 atoms, 196 k-points, 5,292-point k-mesh for the optics, 83 bands): 70 s on 16 vCPUs (Intel Xeon).", "r²SCAN single point with independent-particle optics (12 atoms, 108 k-points, 83 bands, k·p interpolation between the k-points): 51 s on 4 vCPUs (Intel Xeon).", "Together these used 3.6 vCPU-hours."]}}